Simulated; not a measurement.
{"material": "R-3m PdCoO₂(01-15) on Cmcm BaPd(010)", "family": "joints between two conductors", "design": {"substrate": "BaPd", "film": "PdCoO2", "fit": 1}, "method": "One abrupt interface between two stoichiometric slabs in vacuum, at 0 K, with the film strained to the substrate. Each crystal was relaxed beforehand in r²SCAN+rVV10 in VASP. The learned potential PET-MAD ranked its faces and endings, and with D3 chose the arrangement, and but for a ferromagnet set the film's thinning and inner displacements and each slab's far face, which DFT holds as they are. r²SCAN+rVV10 in our DFT code (PAW, 480 eV, dipole correction) relaxed up to 6 Å on each side of the interface, and the same atoms of each slab alone, for up to three pairs of endings. The values are those of the pair with the highest work of separation less what its two cuts cost in the potential.", "check_against_measurements": {"summary": "The works were compared with published values for 30 pairs. The 6 pairs of solid elements, whose values rest on estimated surface energies, were 0.27 J/m² off (root mean square), but the 24 of a metal on a carbide, nitride or boride, mostly measured as liquid drops and then raised by 28% (the median by which the solid metals' calculated surface energies exceed their liquids' measured surface tensions), were 1.3 J/m² too high on average, and their differences hardly beat predicting none (1.15 against 1.26 J/m²). The work functions of 41 faces, nearly all of elements, were 0.31 eV off, and 0.11 eV too low on average. Works between other compounds, and the distance, are unchecked. About a fifth of the library was added after this comparison: most of its magnets, ordered alloys and semimetals, every crystal of over 24 atoms, and those with Pr, Nd or a noble gas.", "properties": {"work of separation": {"bar": "missed, with an error in a change of 1.18 J/m², against a bar of 0.45 and 1.44 for predicting no change", "least_change_taken_as_resolved": "1.45 J/m²"}, "contact potential": {"bar": "missed, with an error in a change of 0.41 eV, against a bar of 0.30 and 0.82 for predicting no change", "least_change_taken_as_resolved": "0.45 eV"}}}, "known_limit": "Where a line on other endings gives only their values, their warnings weren't printed. Such an ending may have a field, charge in its bands, next to no gap or rearranged atoms, as about half of those in a test of junctions did.", "warnings": ["Nothing tests whether the two crystals would react, or whether this interface could be grown. Other faces, endings or oxygen contents can give very different values."], "caution": "Some of these results are doubtful; see the notes after them.", "substrate": {"formula": "BaPd", "space_group": "Cmcm", "lattice_lengths_A": [4.395, 11.812, 4.611], "face": "(010)", "cells_in_the_ending": 1, "outer_planes_before_relaxing": "Ba, Pd at 0.8 Å, Pd at 2.5 Å", "bare_work_function_eV": 2.16}, "film": {"formula": "PdCoO2", "space_group": "R-3m", "lattice_lengths_A": [2.817, 2.817, 17.74], "face": "(01-15)", "cells_in_the_ending": 1, "outer_planes_before_relaxing": "Pd, CoO₂ at 1.0 Å, Pd at 2.0 Å, CoO₂ at 3.0 Å", "bare_work_function_eV": 4.34}, "fit": "5 cells of PdCoO₂(01-15) on 5 of BaPd(010), with [5-501] along [201], in 101.3 Å² and 160 atoms; the film is strained by +1.9% and −1.6% in the plane and −0.7% along its normal", "values": {"work_of_separation_J_per_m2": 2.23, "shortest_distance_across_A": 2.43, "contact_potential_eV": 2.18}, "standard_errors": {}, "definitions": {"work_of_separation_J_per_m2": "The energy to part the interface into two relaxed slabs, with the film still strained.", "shortest_distance_across_A": "The shortest distance between an atom of the substrate and one of the film.", "contact_potential_eV": "The film's work function less the substrate's, on the bare faces that join."}, "search": ["the learned potential PET-MAD, with D3's dispersion, relaxed 32 placings of 2 pairs of endings, and has a work of separation of 2.28 J/m² for this one", "BaPd ends, before relaxing and in one cell of its face, in Ba, Pd at 0.8 Å, Pd at 2.5 Å", "PdCoO₂ ends, before relaxing and in one cell of its face, in Pd, CoO₂ at 1.0 Å, Pd at 2.0 Å, CoO₂ at 3.0 Å"], "other_endings": ["in the same DFT with PdCoO₂ ending in CoO₂, Pd at 1.1 Å, CoO₂ at 2.1 Å, which ranks 0.32 J/m² behind: contact potential +3.60 eV and work of separation 1.91 J/m²"], "bonding": "shortest distance across 2.43 Å (O–Ba, the film's atom first); contacts within 1.17 times their covalent radii and 0.7 Å of both atoms' shortest: O–Ba 7.9 per nm² at 2.43–3.14 Å, Pd–Pd 7.9 per nm² at 2.61–2.79 Å, Pd–Ba 9.9 per nm² at 2.89–3.27 Å, Co–Ba 3.0 per nm² at 2.93–3.15 Å", "structure": {"cell_A": [[-8.789, 4.611, 0.0], [-4.395, -9.222, 0.0], [0.0, 0.0, 35.84]], "symbols": "Ba Pd Pd Ba Ba Pd Pd Ba Ba Pd Pd Ba Ba Pd Pd Ba Ba Pd Pd Ba Ba Pd Pd Ba Ba Pd Pd Ba Ba Pd Pd Ba Ba Pd Pd Ba Ba Pd Pd Ba O Co O Pd O Co O Pd O Co O Pd O Co O Pd O Co O Pd O Co O Pd O Co O Pd O Co O Pd O Co O Pd O Co O Pd O Co O Pd O Co O Pd O Co O Pd O Co O Pd O Co O Pd O Co O Pd O Co O Pd O Co O Pd O Co O Pd O Co O Pd O Co O Pd O Co O Pd O Co O Pd O Co O Pd O Co O Pd O Co O Pd O Co O Pd O Co O Pd O Co O Pd O Co O Pd", "substrate_atoms": 40, "positions_from_the_learned_potential_A": [[-6.59, -3.45, 7.01], [-8.79, -1.14, 7.99], [-8.79, -3.45, 9.49], [-6.59, -1.15, 10.33], [-8.64, -3.6, 12.74], [-6.55, -1.18, 13.63], [-6.33, -3.6, 14.93], [-4.39, -1.31, 16.28], [-6.59, 1.16, 7.01], [-8.79, 3.47, 7.99], [-8.79, 1.16, 9.49], [-10.99, -5.76, 10.33], [-8.66, 1.26, 13.23], [-6.6, 3.29, 14.81], [-6.77, 0.75, 15.61], [-8.25, -5.73, 16.87], [-2.2, -3.45, 7.01], [-4.4, -1.14, 7.99], [-4.39, -3.45, 9.49], [-2.2, -1.15, 10.33], [-4.31, -3.45, 12.76], [-2.31, -1.12, 13.59], [-2.24, -3.44, 15.06], [-0.62, -0.91, 16.6], [-6.59, -8.06, 7.01], [-8.79, -5.75, 7.99], [-4.39, 1.16, 9.49], [-6.59, -5.76, 10.33], [-4.6, 1.27, 13.2], [-6.56, -5.84, 13.54], [-6.65, -8.03, 15.08], [-4.18, -5.93, 16.13], [-10.99, -3.45, 7.01], [-4.4, -5.75, 7.99], [-4.39, -8.06, 9.49], [-10.99, -1.15, 10.33], [-4.6, -8.15, 12.76], [-10.89, -0.94, 13.39], [-11.04, -3.39, 14.23], [-8.64, -1.94, 16.01], [-8.86, 0.17, 28.83], [-7.16, -0.48, 28.61], [-4.55, -8.57, 28.6], [-9.3, 1.69, 27.68], [-7.08, -0.73, 26.81], [-4.48, -8.83, 26.74], [-0.99, -1.27, 26.63], [-7.55, 0.87, 25.7], [-4.44, -9.0, 24.84], [-0.96, -1.42, 24.73], [-8.02, 2.46, 24.6], [-8.42, -0.95, 23.72], [-0.92, -1.58, 22.84], [-7.98, 2.3, 22.73], [-8.89, 0.65, 22.62], [-1.38, -0.0, 21.72], [-7.93, 2.12, 20.84], [-8.85, 0.48, 20.75], [-7.12, -0.26, 20.64], [-8.39, 3.71, 19.72], [-8.79, 0.23, 18.87], [-7.06, -0.46, 18.79], [-8.0, -2.06, 18.52], [-9.2, 0.79, 16.92], [-2.71, -5.36, 28.83], [-9.8, -1.4, 28.61], [-2.79, -0.27, 28.6], [-3.15, -3.84, 27.68], [-9.72, -1.65, 26.81], [-2.72, -0.53, 26.74], [-3.63, -2.19, 26.63], [-10.19, -0.06, 25.7], [-2.68, -0.7, 24.84], [-3.6, -2.34, 24.73], [-1.87, -3.08, 24.6], [-11.05, -1.88, 23.72], [-3.56, -2.51, 22.85], [-1.83, -3.24, 22.72], [-2.74, -4.89, 22.61], [-4.01, -0.92, 21.75], [-1.79, -3.39, 20.83], [-2.7, -5.06, 20.74], [-9.76, -1.18, 20.67], [-2.25, -1.79, 19.67], [-2.66, -5.33, 18.85], [-9.7, -1.39, 18.82], [-10.6, -3.02, 18.57], [-2.99, -3.54, 17.66], [-5.34, -6.28, 28.83], [-3.64, -6.94, 28.61], [-5.43, -1.19, 28.6], [-5.79, -4.76, 27.68], [-3.57, -7.18, 26.81], [-5.36, -1.46, 26.74], [-6.27, -3.11, 26.63], [-4.04, -5.59, 25.7], [-5.32, -1.62, 24.84], [-6.23, -3.26, 24.73], [-4.5, -4.0, 24.6], [-4.9, -7.41, 23.72], [-6.19, -3.43, 22.84], [-4.47, -4.16, 22.72], [-5.38, -5.82, 22.58], [-6.65, -1.85, 21.74], [-4.42, -4.32, 20.82], [-5.34, -5.98, 20.69], [-3.62, -6.7, 20.66], [-4.87, -2.7, 19.72], [-5.26, -6.24, 18.76], [-3.53, -7.02, 18.83], [-4.49, -8.57, 18.57], [-5.81, -3.94, 17.55], [-7.98, -7.21, 28.83], [-6.28, -7.86, 28.61], [-8.07, -2.12, 28.6], [-8.42, -5.69, 27.68], [-6.2, -8.11, 26.81], [-8.0, -2.38, 26.74], [-8.9, -4.03, 26.63], [-6.67, -6.51, 25.7], [-7.96, -2.54, 24.84], [-8.87, -4.19, 24.73], [-7.14, -4.92, 24.6], [-3.14, 0.89, 23.72], [-8.82, -4.36, 22.84], [-7.1, -5.08, 22.71], [-8.0, -6.73, 22.61], [-9.29, -2.78, 21.74], [-7.07, -5.24, 20.8], [-7.96, -6.9, 20.73], [-6.24, -7.63, 20.6], [-7.54, -3.64, 19.66], [-7.91, -7.13, 18.85], [-6.2, -7.88, 18.77], [-2.74, -0.26, 18.45], [-10.91, -4.03, 16.76], [-6.22, 1.09, 28.83], [-4.52, 0.44, 28.61], [-10.7, -3.04, 28.6], [-6.66, 2.61, 27.68], [-4.45, 0.19, 26.81], [-10.63, -3.3, 26.74], [-11.54, -4.96, 26.63], [-4.91, 1.79, 25.7], [-10.59, -3.46, 24.84], [-11.51, -5.11, 24.73], [-9.78, -5.84, 24.6], [-5.78, -0.03, 23.72], [-11.46, -5.28, 22.85], [-9.73, -6.01, 22.73], [-6.25, 1.57, 22.63], [-11.93, -3.68, 21.75], [-9.69, -6.18, 20.83], [-6.21, 1.39, 20.75], [-4.48, 0.67, 20.67], [-10.14, -4.61, 19.68], [-6.15, 1.18, 18.88], [-4.41, 0.45, 18.84], [-5.35, -1.11, 18.6], [-6.72, 2.65, 17.54]], "relaxed_positions_A": [[-6.59, -3.45, 7.01], [-8.79, -1.14, 7.99], [-8.79, -3.45, 9.49], [-6.59, -1.15, 10.33], [-8.66, -3.59, 12.76], [-6.53, -1.32, 13.6], [-6.3, -3.7, 14.99], [-4.43, -1.34, 16.33], [-6.59, 1.16, 7.01], [-8.79, 3.47, 7.99], [-8.79, 1.16, 9.49], [-10.99, -5.76, 10.33], [-8.66, 1.23, 13.22], [-6.65, 3.23, 14.83], [-6.71, 0.62, 15.49], [-8.23, -5.81, 16.84], [-2.2, -3.45, 7.01], [-4.4, -1.14, 7.99], [-4.39, -3.45, 9.49], [-2.2, -1.15, 10.33], [-4.28, -3.5, 12.78], [-2.3, -1.1, 13.64], [-2.22, -3.44, 15.05], [-0.68, -0.96, 16.75], [-6.59, -8.06, 7.01], [-8.79, -5.75, 7.99], [-4.39, 1.16, 9.49], [-6.59, -5.76, 10.33], [-4.54, 1.2, 13.15], [-6.56, -5.9, 13.55], [-6.62, -8.04, 15.19], [-4.15, -5.95, 16.22], [-10.99, -3.45, 7.01], [-4.4, -5.75, 7.99], [-4.39, -8.06, 9.49], [-10.99, -1.15, 10.33], [-4.53, -8.18, 12.83], [-10.88, -1.0, 13.46], [-11.0, -3.4, 14.44], [-8.59, -2.1, 16.14], [-8.86, 0.19, 28.89], [-7.16, -0.47, 28.67], [-4.56, -8.56, 28.66], [-9.31, 1.71, 27.74], [-7.09, -0.71, 26.87], [-4.49, -8.82, 26.8], [-1.0, -1.25, 26.69], [-7.56, 0.88, 25.76], [-4.44, -8.98, 24.9], [-0.96, -1.41, 24.79], [-8.03, 2.47, 24.66], [-8.42, -0.94, 23.78], [-0.93, -1.56, 22.9], [-7.99, 2.32, 22.79], [-8.9, 0.66, 22.69], [-1.39, 0.02, 21.77], [-7.94, 2.16, 20.91], [-8.86, 0.51, 20.81], [-7.14, -0.23, 20.71], [-8.4, 3.76, 19.79], [-8.82, 0.34, 18.93], [-7.09, -0.39, 18.85], [-8.02, -1.99, 18.62], [-9.13, 0.64, 16.87], [-2.71, -5.35, 28.89], [-9.8, -1.39, 28.67], [-2.8, -0.26, 28.66], [-3.15, -3.83, 27.74], [-9.72, -1.64, 26.87], [-2.73, -0.52, 26.8], [-3.64, -2.18, 26.69], [-10.19, -0.04, 25.76], [-2.69, -0.68, 24.9], [-3.6, -2.33, 24.79], [-1.87, -3.06, 24.66], [-11.06, -1.86, 23.78], [-3.56, -2.49, 22.9], [-1.84, -3.21, 22.79], [-2.75, -4.87, 22.68], [-4.03, -0.9, 21.8], [-1.8, -3.36, 20.89], [-2.72, -5.03, 20.8], [-9.78, -1.16, 20.71], [-2.26, -1.76, 19.75], [-2.7, -5.24, 18.92], [-9.74, -1.28, 18.86], [-10.63, -2.95, 18.63], [-2.93, -3.46, 17.67], [-5.35, -6.27, 28.89], [-3.65, -6.92, 28.67], [-5.44, -1.18, 28.66], [-5.79, -4.75, 27.74], [-3.57, -7.17, 26.87], [-5.36, -1.44, 26.8], [-6.27, -3.1, 26.69], [-4.04, -5.58, 25.76], [-5.32, -1.61, 24.9], [-6.24, -3.25, 24.79], [-4.51, -3.98, 24.66], [-4.91, -7.4, 23.78], [-6.2, -3.41, 22.9], [-4.48, -4.14, 22.78], [-5.38, -5.8, 22.65], [-6.67, -1.83, 21.79], [-4.44, -4.28, 20.88], [-5.35, -5.95, 20.76], [-3.64, -6.67, 20.73], [-4.89, -2.65, 19.78], [-5.29, -6.15, 18.84], [-3.55, -6.94, 18.91], [-4.48, -8.5, 18.63], [-5.8, -3.98, 17.63], [-7.99, -7.19, 28.89], [-6.28, -7.84, 28.67], [-8.07, -2.1, 28.66], [-8.43, -5.67, 27.74], [-6.21, -8.09, 26.87], [-8.0, -2.36, 26.8], [-8.91, -4.02, 26.69], [-6.68, -6.5, 25.76], [-7.96, -2.53, 24.9], [-8.88, -4.17, 24.79], [-7.15, -4.91, 24.66], [-3.15, 0.9, 23.78], [-8.83, -4.33, 22.9], [-7.11, -5.06, 22.77], [-8.01, -6.72, 22.67], [-9.3, -2.75, 21.79], [-7.08, -5.21, 20.86], [-7.97, -6.87, 20.78], [-6.25, -7.61, 20.66], [-7.56, -3.58, 19.74], [-7.93, -7.07, 18.91], [-6.2, -7.82, 18.79], [-2.75, -0.21, 18.55], [-10.91, -4.18, 16.93], [-6.23, 1.11, 28.89], [-4.53, 0.46, 28.67], [-10.71, -3.03, 28.66], [-6.67, 2.63, 27.74], [-4.45, 0.21, 26.87], [-10.64, -3.29, 26.8], [-11.55, -4.94, 26.69], [-4.92, 1.8, 25.76], [-10.6, -3.45, 24.9], [-11.51, -5.09, 24.79], [-9.78, -5.83, 24.66], [-5.79, -0.02, 23.78], [-11.47, -5.25, 22.9], [-9.74, -5.98, 22.78], [-6.26, 1.59, 22.69], [-11.94, -3.66, 21.8], [-9.71, -6.14, 20.89], [-6.22, 1.43, 20.82], [-4.49, 0.7, 20.73], [-10.16, -4.54, 19.75], [-6.17, 1.23, 18.96], [-4.44, 0.5, 18.89], [-5.38, -1.07, 18.67], [-6.73, 2.45, 17.41]], "largest_force_eV_per_A": 0.043}, "notes_on_the_results": {"warnings": ["The interface has rearranged, moving an atom of Pd in PdCoO₂ by 2.9 Å. The work includes that, and another search could end elsewhere."]}, "run_times": ["structure search with the learned potential PET-MAD and D3 (160 atoms): 385 s on 16 vCPUs (AMD EPYC).", "r²SCAN+rVV10 relaxation of a slab in our DFT code, 4 runs (120 to 160 atoms): 103 to 646 s each on 16 vCPUs (AMD EPYC, Intel Xeon).", "r²SCAN+rVV10 single point of a slab in our DFT code, 4 runs (120 to 160 atoms): 206 to 551 s each on 16 vCPUs (AMD EPYC).", "r²SCAN+rVV10 relaxation of a slab in our DFT code (40 atoms): 68 s on 16 vCPUs (AMD EPYC).", "r²SCAN+rVV10 single point of a slab in our DFT code (40 atoms): 120 s on 16 vCPUs (AMD EPYC)."]}